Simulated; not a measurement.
{"formula": "SeO2", "space_group": "Pmc2_1", "property": "relaxed structure and formation energy", "method": {"name": "r²SCAN+rVV10", "program": "dft", "known_error": "On crystals of molecules or chains in our tests, it missed measured formation enthalpies by 0.07 eV per atom and volumes by 3% on average. Its competing phases and elements may have used any of our builds. Put on one zero, their energies agreed within 0.13 meV per atom in nine of ten, but about one magnetic run in fifty ended in another state."}, "notes": ["The hull is built from a list of measured and predicted phases of these elements, in the same method. Most of those were relaxed by a learned potential and then loosely by DFT, which in a few left the potential's cell as it was.", "A label such as Se1 counts that element's sites, in the structure's order.", "A crystal with this formula and space group has been made, but this one began from another, predicted structure, and needn't have the same arrangement of atoms.", "The formation energy is relative to trigonal Se and O₂ molecules.", "The gap in r²SCAN+rVV10 is typically 20 to 30% too narrow, by our tests."], "caution": "Some of these results are doubtful; see the notes after them.", "structure": {"cell": {"a": 5.081, "b": 4.496, "c": 14.603}, "sites": [["Se", "2a", 0, -0.0423, 0], ["Se", "2a", 0, 0.5254, 0.2521], ["Se", "2b", 0.5, 0.0875, 0.8103], ["Se", "2b", 0.5, 0.335, 0.0629], ["O", "2a", 0, 0.1737, 0.2781], ["O", "2a", 0, 0.3976, 0.52], ["O", "2b", 0.5, -0.0574, 0.9124], ["O", "2b", 0.5, 0.5252, 0.6658], ["O", "4c", 0.249, 0.0593, 0.0831], ["O", "4c", 0.2502, 0.6367, 0.3327]], "relaxed_in": "r²SCAN+rVV10", "before_relaxation": {"source": "a calculated one from the Alexandria database", "space_group": "Pmc2_1", "cell": {"a": 5.223, "b": 4.577, "c": 16.762}, "sites": [["Se", "2a", 0, 0.0532, 0], ["Se", "2a", 0, 0.4101, 0.2527], ["Se", "2b", 0.5, 0.2256, 0.8185], ["Se", "2b", 0.5, 0.4127, 0.067], ["O", "2a", 0, 0.0537, 0.2646], ["O", "2a", 0, 0.3039, 0.5092], ["O", "2b", 0.5, 0.1205, 0.9126], ["O", "2b", 0.5, 0.4875, 0.6613], ["O", "4c", 0.2493, 0.1327, 0.0748], ["O", "4c", 0.2507, 0.4931, 0.3265]]}}, "values": {"formation_energy_eV_per_atom": -0.748, "energy_above_hull_meV_per_atom": 0, "cohesive_energy_eV_per_atom": 3.55, "band_gap_eV": 4.07, "gap_is_direct": false, "least_direct_gap_eV": 4.24, "density_g_per_cm3": 4.42, "volume_Å3_per_atom": 13.9, "magnetic_order": "none", "dimensions_of_bonding": 1, "is_polar": true, "nearest_neighbours_Å": {"Se–O": 1.62}, "neighbours": {"Se1, Se2, Se3 and Se4": "3 O at 1.62 to 1.81 Å [SeO₃ trigonal pyramid]", "O1, O2, O3 and O4": "1 Se at 1.62 to 1.63 Å", "O5 and O6": "2 Se at 1.80 to 1.81 Å (124 to 125° apart)"}, "lowest_mixture_of_other_formulas": [{"formula": "Se4O9", "space_group": "R-3", "share_of_atoms": 0.963, "formation_energy_eV_per_atom": -0.577, "structure_is_by_analogy": true}, {"formula": "Se", "share_of_atoms": 0.037}], "energy_above_that_mixture_meV_per_atom": -193}, "measured": ["Measured on SeO2 (selenolite, P42/mbc): density 4.162 g/cm³.", "Measured on SeO2 (downeyite, P42/mbc): density 4.15 g/cm³.", "Measured on SeO2 (selenolite, tetragonal, P42/mbc): density 4.161 g/cm³ (299 K, X-ray diffraction).", "Measured on SeO2 (P42/mbc): formation enthalpy -225 kJ/mol (298 K).", "Measured on SeO2 (P42/mbc): formation enthalpy -224 kJ/mol.", "Measured on SeO2 (P42/mbc): formation enthalpy -225.4 kJ/mol (298 K).", "Measured on SeO2 (P42/mbc): volume 14.75 Å³/atom (286 K, diffraction).", "Measured on SeO2 (P42/mbc): volume 14.65 Å³/atom (173 K, diffraction)."], "notes_on_the_results": {"notes": ["DFT reaches this structure both by itself and after a learned potential has taken the relaxation's first steps. No distortion of lower symmetry was looked for, except any that an order of spins or orbitals brings, so the crystal may be unstable against one.", "The crystal's relaxation moved far from the starting structure.", "Through its 3 O, each Se shares corners with 2 Se (Se–O–Se 124 to 125°).", "The strongest bonds, judged by their lengths, form chains, and the shortest contact between those is Se–O at 2.82 Å.", "Another structure of this formula, a measured one (COD 9008418) in space group P4_2/mbc, lies 5 meV per atom below the crystal, which counts as a tie, and its volume is about 4% larger.", "No moments survive from a start with parallel spins.", "The band gap is indirect, from a point near k = (0.5, 0.14, 0) to a point near k = (0, 0.05, 0). The least direct gap lies at a point near k = (0, 0.05, 0). Here k is in the reciprocal axes of the conventional cell."]}, "run_times": {"relaxation_and_ground_state": ["The learned potential PET-MAD, first guess at the structure, which DFT may not use (24 atoms): 18 s on 4 vCPUs (AMD EPYC).", "r²SCAN+rVV10 single point (24 atoms, 32 k-points, spin-polarised): 16 s on 16 vCPUs (AMD EPYC).", "r²SCAN+rVV10 single point (24 atoms, 24 k-points, spin-polarised): 45 s on 4 vCPUs (AMD EPYC).", "r²SCAN+rVV10 relaxation, 4 runs (24 atoms): from 14 s (16 k-points, 9 steps) to 29 s (32 k-points, 9 steps) on 16 vCPUs (AMD EPYC), summing to 79 s.", "r²SCAN+rVV10 single point with band energies, 2 runs (24 atoms, 32 k-points): 9 s (bands at 11 k-points) and 16 s (bands at 59 k-points) on 16 vCPUs (AMD EPYC).", "r²SCAN+rVV10 single point with band energies (24 atoms, 32 k-points, bands at 7 k-points): 25 s on 4 vCPUs (AMD EPYC).", "Together these used 38 vCPU-minutes."]}}